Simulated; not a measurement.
{"formula": "TaNb2WTe8", "space_group": "Imm2", "property": "orbital make-up of the electronic states", "method": {"name": "r²SCAN+rVV10, with Löwdin's projections of the states", "program": "our DFT code", "known_error": "In our tests on 61 crystals, our DFT code and VASP agreed within 0.05 eV on a centre and 1 point on a share nine times in ten, but another choice of orbitals often changes a share by 10 to 60% of itself, and typically moves a centre by 0.1 eV, or by 0.3 for an early metal's d and 0.7 for a metal's p."}, "notes": ["Our DFT code projects the states on free atoms' orbitals, made orthogonal by Löwdin's method, and our own script averages over energy, so counts and shares are approximate.", "A shell's centre is the mean energy of the middle 80% of its filled states, over all its element's atoms, and its marks are the means around their 10% and 90% points. Its count includes its share of the bonds, so a formally empty shell has one too.", "Energies are from the Fermi level, and states are counted down to −17 eV. A shell may have gaps between its marks, so its centre is a mean and needn't be a level. Weight in a distant band can pull a mark far out, and the centre too.", "Densities of states are of both spins, and are converged to about 5%, except beside narrow peaks and in dips. Those at the Fermi level are averaged over about 0.1 eV, so beside a steep edge they take in its tail.", "The rest of the states lies in shells that aren't named, such as most elements' outer s, or in no orbital, as between the atoms. Most metals' empty p shells aren't projected on, so their neighbours' counts and shares take in part of that weight.", "These states are calculated without spin–orbit coupling, which would split Ta 5d, Te 5p and W 5d.", "The remaining notes are on the crystal's structure and ground state.", "r²SCAN+rVV10 can give a metal moments that are too large, or that the real one lacks, and can choose the wrong order."], "values": {"filled_shells": {"Ta 5d": {"electrons_per_atom": 4.1, "centre_eV": -2.41, "lower_mark_eV": null, "upper_mark_eV": -0.5}, "Nb 4d": {"electrons_per_atom": 4.3, "centre_eV": -2.34, "lower_mark_eV": null, "upper_mark_eV": -0.5}, "W 5d": {"electrons_per_atom": 5.1, "centre_eV": -2.45, "lower_mark_eV": -6.3, "upper_mark_eV": -0.5}, "Te 5s": {"electrons_per_atom": 1.8, "centre_eV": -11.28, "lower_mark_eV": -12.3, "upper_mark_eV": -7.2}, "Te 5p": {"electrons_per_atom": 4.2, "centre_eV": -2.95, "lower_mark_eV": -5.1, "upper_mark_eV": -1.0}}, "states_at_the_fermi_level_per_eV_per_atom": 0.21, "mean_states_per_eV_per_atom_in_ranges_from_the_fermi_level": {"−1.5 to 0 eV": 0.75, "−0.3 to 0 eV": 0.33, "0 to 0.3 eV": 0.56, "0 to 1.5 eV": 0.24}, "shares_at_the_fermi_level_percent": {"Nb 4d": 36, "Te 5p": 27, "W 5d": 17, "Ta 5d": 15, "Te 5s": 1, "the rest": 4}, "states_at_the_fermi_level_per_eV_per_atom_of_its_element": {"Ta 5d": 0.37, "Nb 4d": 0.46, "W 5d": 0.43, "Te 5s": 0.005, "Te 5p": 0.084}}, "structure": {"cell": {"a": 3.661, "b": 27.987, "c": 6.331}, "sites": [["Ta", "2a", 0, 0, 0], ["Nb", "4d", 0, 0.2499, 0.0169], ["W", "2b", 0, 0.5, 0.0318], ["Te", "4d", 0, 0.0616, 0.3521], ["Te", "4d", 0, 0.1845, 0.6831], ["Te", "4d", 0, 0.3157, 0.6841], ["Te", "4d", 0, 0.4338, 0.3474]], "relaxed_in": "r²SCAN+rVV10", "starting_structure": "a calculated one, made by putting other elements into a structure from the Materials Project or the Crystallography Open Database and relaxing it with the learned potential PET-OMat"}, "ground_state": {"method": "r²SCAN+rVV10", "program": "our DFT code", "energy_above_hull_meV_per_atom": 30, "magnetic_order": "antiferromagnetic"}, "notes_on_the_results": {"notes": ["Part of Ta 5d lies far down, among the s bands, which pull its lower mark down to −7.2 eV, so that isn't given as a value.", "Part of Nb 4d lies far down, among the s bands, which pull its lower mark down to −6.7 eV, so that isn't given as a value.", "Within 1.5 eV of the Fermi level the density of states, per eV and atom and averaged over about 0.1 eV, is highest (1.01) at the lower end of that range. Within 1.5 eV of the Fermi level it is lowest (0.012) at +0.85 eV."]}, "run_times": {"this_property": ["Our DFT code, r²SCAN+rVV10 single point with density of states (24 atoms, 300 k-points, 1,944-point k-mesh for the density of states, spin-polarised): 79 min on 16 vCPUs (AMD EPYC)."]}}